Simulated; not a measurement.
{"series": "A metal's adatom takes a ligand from the terrace and desorbs (the metal and its face: W on W(110); the element that it takes: F; the atoms of that element that it already has: 3; its other ligands, which are O atoms: 0)", "what_changes": "the atoms of that element on the cell's terrace", "about": "These values are gathered from the members' own records, and the series may have further members that aren't given here. A pair of members is compared in the methods that have both. The methods disagree on it if two put it in opposite orders, each by more than any stated margin, and it's otherwise too close to tell if one is within that margin. Signs are counted likewise. A percentage is null where the mean size is within the margin. Agreement between methods doesn't show that they're right.", "quantities": [{"quantity": "the barrier to the ligand's uptake, from the lowest earlier minimum, in eV", "methods_and_checks": ["Plane-wave PAW DFT on slabs in the DFT code, with no zero-point terms. A learned potential proposed the structures, r²SCAN+rVV10 converged them, and any other method is a single point on those. This sort of step hasn't been checked against measurements. In a related check of 14 measured bonds of H, O, Cl and I atoms to metals, r²SCAN+rVV10 overbound by a mean 12% (28% in the four with a halogen), where RPBE erred by 5%. RPBE has no dispersion term, so can put a state that dispersion binds, as it does a large adsorbed molecule, far too high. The methods' agreement is therefore also counted without it. Each member's path starts from just one arrangement. So a difference of several tenths of an eV, or as much as a barrier itself, may only reflect the side from which the ligand comes, or a missed path."], "members": [{"member": "1", "note": "Its own record lists a doubt. ", "r²SCAN+rVV10": 1.06, "rev-vdW-DF2": 0.97, "RPBE": 1.02}, {"member": "4", "note": "Its own record lists a doubt. It counts from a form of the surface 0.19 eV below the prepared one. ", "r²SCAN+rVV10": 1.21, "rev-vdW-DF2": 1.1, "RPBE": 1.15}, {"member": "9", "note": "Its own record lists a doubt. It counts from a form of the surface 0.13 eV below the prepared one.", "r²SCAN+rVV10": 0.97, "rev-vdW-DF2": 0.91, "RPBE": 0.98}], "agreement": {"margin": 0.03, "all methods but RPBE": {"on_each_member's_sign": {"agree": 3, "disagree": 0}, "on_each_pair's_order": {"agree": 3, "disagree": 0}}, "all methods": {"on_each_member's_sign": {"agree": 3, "disagree": 0}, "on_each_pair's_order": {"agree": 3, "disagree": 0}}, "rev-vdW-DF2 against r²SCAN+rVV10": {"on_each_member's_sign": {"agree": 3, "disagree": 0}, "on_each_pair's_order": {"agree": 3, "disagree": 0}, "mean_difference": -0.0867, "mean_absolute_difference_as_percent_of_the_mean_size": 8.0, "mean_absolute_difference_in_changes_between_members_as_percent_of_their_mean_size": 20.8}, "RPBE against r²SCAN+rVV10": {"on_each_member's_sign": {"agree": 3, "disagree": 0}, "on_each_pair's_order": {"agree": 3, "disagree": 0}, "mean_difference": -0.03, "mean_absolute_difference_as_percent_of_the_mean_size": 3.4, "mean_absolute_difference_in_changes_between_members_as_percent_of_their_mean_size": 29.2}}}, {"quantity": "the reaction energy of the ligand's uptake, to the lowest adsorbed product found, in eV", "methods_and_checks": ["Plane-wave PAW DFT on slabs in the DFT code, with no zero-point terms. A learned potential proposed the structures, r²SCAN+rVV10 converged them, and any other method is a single point on those. This sort of step hasn't been checked against measurements. In a related check of 14 measured bonds of H, O, Cl and I atoms to metals, r²SCAN+rVV10 overbound by a mean 12% (28% in the four with a halogen), where RPBE erred by 5%. RPBE has no dispersion term, so can put a state that dispersion binds, as it does a large adsorbed molecule, far too high. The methods' agreement is therefore also counted without it."], "members": [{"member": "1", "note": "Its own record lists a doubt.", "r²SCAN+rVV10": 0.32, "rev-vdW-DF2": 0.29, "RPBE": 0.28}, {"member": "4", "note": "Its own record lists a doubt. It counts from a form of the surface 0.19 eV below the prepared one.", "r²SCAN+rVV10": 0.45, "rev-vdW-DF2": 0.38, "RPBE": 0.37}, {"member": "9", "note": "Its own record lists a doubt. It counts from a form of the surface 0.13 eV below the prepared one.", "r²SCAN+rVV10": 0.08, "rev-vdW-DF2": 0.1, "RPBE": 0.1}], "agreement": {"margin": 0.03, "all methods but RPBE": {"on_each_member's_sign": {"agree": 3, "disagree": 0}, "on_each_pair's_order": {"agree": 3, "disagree": 0}}, "all methods": {"on_each_member's_sign": {"agree": 3, "disagree": 0}, "on_each_pair's_order": {"agree": 3, "disagree": 0}}, "rev-vdW-DF2 against r²SCAN+rVV10": {"on_each_member's_sign": {"agree": 3, "disagree": 0}, "on_each_pair's_order": {"agree": 3, "disagree": 0}, "mean_difference": -0.0267, "mean_absolute_difference_as_percent_of_the_mean_size": 14.1, "mean_absolute_difference_in_changes_between_members_as_percent_of_their_mean_size": 24.3}, "RPBE against r²SCAN+rVV10": {"on_each_member's_sign": {"agree": 3, "disagree": 0}, "on_each_pair's_order": {"agree": 3, "disagree": 0}, "mean_difference": -0.0333, "mean_absolute_difference_as_percent_of_the_mean_size": 16.5, "mean_absolute_difference_in_changes_between_members_as_percent_of_their_mean_size": 27.0}}}, {"quantity": "the desorption energy of the lowest adsorbed product found, in eV", "methods_and_checks": ["Plane-wave PAW DFT on slabs in the DFT code, with no zero-point terms. A learned potential proposed the structures, r²SCAN+rVV10 converged them, and any other method is a single point on those. This sort of step hasn't been checked against measurements. In a related check of 14 measured bonds of H, O, Cl and I atoms to metals, r²SCAN+rVV10 overbound by a mean 12% (28% in the four with a halogen), where RPBE erred by 5%. RPBE has no dispersion term, so can put a state that dispersion binds, as it does a large adsorbed molecule, far too high. The methods' agreement is therefore also counted without it."], "members": [{"member": "1", "note": "Its own record lists a doubt.", "r²SCAN+rVV10": 4.84, "rev-vdW-DF2": 4.3, "RPBE": 3.13}, {"member": "4", "note": "Its own record lists a doubt.", "r²SCAN+rVV10": 5.0, "rev-vdW-DF2": 4.45, "RPBE": 3.23}, {"member": "9", "note": "Its own record lists a doubt.", "r²SCAN+rVV10": 5.0, "rev-vdW-DF2": 4.04, "RPBE": 2.67}], "agreement": {"margin": 0.03, "all methods but RPBE": {"on_each_member's_sign": {"agree": 3, "disagree": 0}, "on_each_pair's_order": {"agree": 1, "disagree": 1, "too_close_to_tell": 1}}, "all methods": {"on_each_member's_sign": {"agree": 3, "disagree": 0}, "on_each_pair's_order": {"agree": 1, "disagree": 1, "too_close_to_tell": 1}}, "rev-vdW-DF2 against r²SCAN+rVV10": {"on_each_member's_sign": {"agree": 3, "disagree": 0}, "on_each_pair's_order": {"agree": 1, "disagree": 1, "too_close_to_tell": 1}, "mean_difference": -0.683, "mean_absolute_difference_as_percent_of_the_mean_size": 13.8, "mean_absolute_difference_in_changes_between_members_as_percent_of_their_mean_size": 262.5}, "RPBE against r²SCAN+rVV10": {"on_each_member's_sign": {"agree": 3, "disagree": 0}, "on_each_pair's_order": {"agree": 1, "disagree": 1, "too_close_to_tell": 1}, "mean_difference": -1.94, "mean_absolute_difference_as_percent_of_the_mean_size": 39.2, "mean_absolute_difference_in_changes_between_members_as_percent_of_their_mean_size": 387.5}}}, {"quantity": "the reaction energy, to the product in the gas, in eV", "methods_and_checks": ["Plane-wave PAW DFT on slabs in the DFT code, with no zero-point terms. A learned potential proposed the structures, r²SCAN+rVV10 converged them, and any other method is a single point on those. This sort of step hasn't been checked against measurements. In a related check of 14 measured bonds of H, O, Cl and I atoms to metals, r²SCAN+rVV10 overbound by a mean 12% (28% in the four with a halogen), where RPBE erred by 5%. RPBE has no dispersion term, so can put a state that dispersion binds, as it does a large adsorbed molecule, far too high. The methods' agreement is therefore also counted without it."], "members": [{"member": "1", "note": "Its own record lists a doubt.", "r²SCAN+rVV10": 5.16, "rev-vdW-DF2": 4.59, "RPBE": 3.41}, {"member": "4", "note": "Its own record lists a doubt. It counts from a form of the surface 0.19 eV below the prepared one.", "r²SCAN+rVV10": 5.44, "rev-vdW-DF2": 4.83, "RPBE": 3.6}, {"member": "9", "note": "Its own record lists a doubt. It counts from a form of the surface 0.13 eV below the prepared one.", "r²SCAN+rVV10": 5.08, "rev-vdW-DF2": 4.14, "RPBE": 2.76}], "agreement": {"margin": 0.03, "all methods but RPBE": {"on_each_member's_sign": {"agree": 3, "disagree": 0}, "on_each_pair's_order": {"agree": 3, "disagree": 0}}, "all methods": {"on_each_member's_sign": {"agree": 3, "disagree": 0}, "on_each_pair's_order": {"agree": 3, "disagree": 0}}, "rev-vdW-DF2 against r²SCAN+rVV10": {"on_each_member's_sign": {"agree": 3, "disagree": 0}, "on_each_pair's_order": {"agree": 3, "disagree": 0}, "mean_difference": -0.707, "mean_absolute_difference_as_percent_of_the_mean_size": 13.5, "mean_absolute_difference_in_changes_between_members_as_percent_of_their_mean_size": 102.8}, "RPBE against r²SCAN+rVV10": {"on_each_member's_sign": {"agree": 3, "disagree": 0}, "on_each_pair's_order": {"agree": 3, "disagree": 0}, "mean_difference": -1.97, "mean_absolute_difference_as_percent_of_the_mean_size": 37.7, "mean_absolute_difference_in_changes_between_members_as_percent_of_their_mean_size": 158.3}}}]}